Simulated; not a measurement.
{"formula": "Na2PdNpO6", "space_group": "R-3", "property": "electric field gradients and quadrupole couplings", "method": {"name": "r²SCAN", "program": "dft", "known_error": "In our tests on 74 crystals, none a known magnet or with a U, 83 quadrupole couplings lay typically 10% from the measured ones, but small ones can be far off, and in four salts with nearly degenerate d orbitals Fe's Mössbauer splittings were mostly 1.6 to 3 times too large."}, "notes": ["The gradients are for atoms at rest. Vzz is the tensor's principal value of largest size. A coupling is the size of eQVzz/h, for the isotope's tabulated quadrupole moment Q (Stone, IAEA, INDC(NDS)-0833, 2021).", "Spin–orbit coupling is left out, which can move the gradients at and beside Np. In our tests it moved some heavy elements' by next to nothing, and Bi's in Bi₂Se₃ by over half.", "The gradients are those of the magnetic state, whose order, uneven filling of the orbitals or slight distortion can give a site a gradient or an asymmetry that the structure's symmetry forbids. Where it makes a site's atoms differ, the largest is given. An NQR line leaves out the hyperfine field of that order, which would split it.", "The remaining notes are on the crystal's structure and ground state.", "A partly filled 5f shell has several states in r²SCAN, and a calculation can end in one that is up to 0.1 eV per atom above the lowest, with another gap and another ranking of the magnetic orders.", "The ground state's moments on neptunium are the spins alone, without the orbital moments that spin–orbit coupling brings. The real moments on neptunium, and their order, may be quite different, or they may vanish.", "r²SCAN puts the filled 5f levels of neptunium too high and the empty ones too low, so the real gap may be much wider than r²SCAN's, as it was by 1.5 to 2 eV in our tests of three dioxides.", "r²SCAN can choose the wrong magnetic order, or give one to a crystal that really has none."], "values": {"sites": {"Na": {"Vzz_1e21_V_per_m2": 1.08, "asymmetry": 0.0, "Vzz_axis": "along c", "isotope": "23Na", "quadrupole_coupling_size_MHz": 2.7, "highest_NQR_line_MHz": 1.35}, "Pd": {"Vzz_1e21_V_per_m2": null}, "Np": {"Vzz_1e21_V_per_m2": null}, "O": {"Vzz_1e21_V_per_m2": 11.2, "asymmetry": 0.04, "isotope": "17O", "quadrupole_coupling_size_MHz": 6.93, "highest_NQR_line_MHz": 2.08}}}, "structure": {"cell": {"a": 5.57, "c": 13.642}, "sites": [["Na", "6c", 0, 0, 0.25], ["Pd", "3a", 0, 0, 0], ["Np", "3b", 0, 0, 0.5], ["O", "18f", 0.0042, 0.4247, 0.7486]], "relaxed_in": "r²SCAN", "starting_structure": "a calculated one from the Alexandria database"}, "ground_state": {"method": "r²SCAN", "program": "dft", "energy_above_hull_meV_per_atom": 45, "magnetic_order": "antiferromagnetic"}, "notes_on_the_results": {"notes": ["In 10²¹ V/m², Vzz comes out as −0.28 (asymmetry 0.09) at Pd. That isn't given as a value, since it's what is left of large parts that cancel, on which our codes have disagreed.", "In 10²¹ V/m², Vzz comes out as −6.68 (asymmetry 0.01) at Np. That isn't given as a value, since the f shell may be partly filled, and this calculation can't be relied on for which of its orbitals are filled."]}, "run_times": {"this_property": ["r²SCAN single point with electric field gradients (20 atoms, 200 k-points, spin-polarised): 69 s on 16 vCPUs (Intel Xeon)."]}}